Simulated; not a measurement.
{"formula": "ZrMnNi", "space_group": "Amm2", "property": "a calculation that gave no result", "of": {"calculation": "magnetocrystalline anisotropy", "settings": {"functional": "r2SCAN", "self-consistent": false}}, "method": {"name": "magnetocrystalline anisotropy, for the crystal as relaxed in r²SCAN", "program": "dft"}, "notes": ["The remaining notes are on the crystal's structure and ground state.", "r²SCAN can give a metal moments that are too large, or that the real one lacks, and can choose the wrong order.", "r²SCAN's large moments on Mn made several metals' volumes over 5% too large in our tests."], "caution": "The crystal's structure or ground state is in some doubt; see the notes after the results.", "structure": {"cell": {"a": 8.221, "b": 5.125, "c": 8.672}, "sites": [["Zr", "4c", 0.1899, 0, 0], ["Zr", "4c", 0.3158, 0, 0.3326], ["Mn", "4c", 0.2632, 0, 0.6655], ["Mn", "4d", 0, 0.2472, 0.2579], ["Ni", "2a", 0, 0, 0.5084], ["Ni", "2b", 0.5, 0, 0.8398], ["Ni", "4e", 0.5, 0.2593, 0.5816]], "relaxed_in": "r²SCAN", "starting_structure": "a calculated one from the Materials Project"}, "ground_state": {"method": "r²SCAN", "program": "dft", "energy_above_hull_meV_per_atom": 29, "magnetic_order": "ferrimagnetic"}, "notes_on_the_results": {"notes": ["The anisotropy is not settled, since the spins' response to spin–orbit coupling comes out unstable. An unstable response may be the method's fault, or the calculated collinear order may be no minimum.", "The remaining notes are on the crystal's structure and ground state.", "Another structure of this formula, one from the Materials Project in space group Imma, lies 24 meV per atom below the crystal."]}, "run_times": {"this_calculation": ["r²SCAN single point with force-theorem magnetic anisotropy, stopped by an error, 3 runs (12 atoms, 256 k-points, spin-polarised): 76 s to 2.5 min each on 16 vCPUs (AMD EPYC), summing to 5.4 min."]}}